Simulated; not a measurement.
{"formula": "Sr2PdZn", "space_group": "R3m", "property": "surface energy and work function", "of": {"face": "(0 0 0 1)", "terminations": ["Sr, with PdZn at 2.03 Å beneath it as cut", "Sr, with PdZn at 2.03 Å beneath it as cut"]}, "method": {"name": "r²SCAN+rVV10 on a slab", "program": "dft", "known_error": "In our r²SCAN tests, work functions were 0.2 eV too low on average and up to 0.7 (37 faces of 16 crystals), and five elements' mean surface energies within 21% of measurement; compounds' are untested."}, "notes": ["The surface stress is rough: in our test on one face of a metal, it went from 0.8 to 1.9 N/m with the mesh and the thickness.", "Layers, chains or molecules can stay where they began, with forces under the limit, so the outer atoms' moves are unsure.", "The cut breaks no bond between nearest neighbours.", "The slab's two sides end in the same planes, but their atoms may lie differently, so its energy and stress are their means, and any pair of numbers has one for each.", "The slab is bare and stoichiometric. A learned potential (PET-OMat) chose its cut, and r²SCAN+rVV10 relaxed it from the crystal's own positions, with its middle held. A reconstruction may have been missed, and no other thickness was tried."], "structure": {"cell": {"a": 4.401, "c": 23.413}, "sites": [["Sr", "3a", 0, 0, 0], ["Sr", "3a", 0, 0, 0.1735], ["Pd", "3a", 0, 0, 0.4196], ["Zn", "3a", 0, 0, 0.7536]], "relaxed_in": "r²SCAN+rVV10", "starting_structure": "a calculated one from the Open Quantum Materials Database", "slab": {"atoms": 8, "thickness_A": 15.6, "surface_cell": {"a": 4.4, "b": 4.4, "gamma": 120.0}}}, "values": {"mean_surface_energy_J_per_m2": 0.36, "cleavage_energy_meV_per_A2": 44.6, "work_function_eV": [2.72, 2.72], "mean_tensile_surface_stress_averaged_over_directions_N_per_m": -0.3, "outer_atoms_move_out_from_slab_middle_A": [{"Sr": -0.05}, {"Sr": -0.05}]}, "ground_state": {"method": "r²SCAN+rVV10", "program": "dft", "energy_above_hull_meV_per_atom": 0, "magnetic_order": "none"}, "run_times": {"this_property": ["The learned potential PET-OMat, first guess at the structure, which DFT may not use (4 atoms): 13 s on 4 vCPUs (AMD EPYC).", "The learned potential PET-OMat, screening and relaxations of candidate slabs (at most 112 atoms, 12 faces): 69 s on 16 vCPUs (AMD EPYC).", "r²SCAN+rVV10 relaxation in a fixed cell (8 atoms, 81 k-points, cell with vacuum, 4 steps): 16 s on 16 vCPUs (Intel Xeon).", "r²SCAN+rVV10 single point, 2 runs: 24 s (8 atoms, 169 k-points, cell with vacuum) and 76 s (4 atoms, 1,521 k-points) on 4 vCPUs (Intel Xeon).", "Together these used 30 vCPU-minutes."]}}